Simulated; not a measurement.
{"formula": "Ti4Ta5Nb4", "space_group": "C2/m", "property": "relaxed structure and formation energy", "method": {"name": "r²SCAN", "program": "dft", "known_error": "On alloys and other crystals with few anions or none in our tests, it missed measured formation enthalpies by 0.05 eV per atom and volumes by 1.5% on average. Its competing phases and elements may have used any of our builds. Put on one zero, their energies agreed within 0.13 meV per atom in nine of ten, but about one magnetic run in fifty ended in another state."}, "notes": ["A learned potential took the relaxation's first steps, and DFT finished it. No distortion of lower symmetry was looked for, except any that an order of spins or orbitals brings, so the crystal may be unstable against one.", "The hull is built from a list of measured and predicted phases of these elements, in the same method. Most of those were relaxed by a learned potential and then loosely by DFT, which in a few left the potential's cell as it was.", "In our tests the cohesive energies of 22 transition metals missed by 0.4 eV per atom on average, and a compound carries its elements' errors in proportion.", "The states at the Fermi level are averaged over about 0.1 eV.", "A label such as Ti1 counts that element's sites, in the structure's order.", "The formation energy is relative to ω-Ti (lower in r²SCAN than its usual form), bcc Ta and bcc Nb.", "Our list of phases has no other structure of this formula, so none was compared.", "r²SCAN can give a metal moments that are too large, or that the real one lacks, and can choose the wrong order."], "caution": "Some of these results are doubtful; see the notes after them.", "values": {"formation_energy_eV_per_atom": 0.045, "energy_above_hull_meV_per_atom": 50, "cohesive_energy_eV_per_atom": 6.44, "band_gap_eV": 0.0, "states_at_fermi_level_per_eV_per_atom": 1.42, "unenhanced_sommerfeld_coefficient_mJ_per_K2_per_mol_of_atoms": 3.35, "density_g_per_cm3": 10.54, "volume_Å3_per_atom": 17.79, "magnetic_order": "antiferromagnetic", "kind_of_order_is_decided_in_this_method": false, "net_moment_μB_per_formula_unit": 0.0, "dimensions_of_bonding": 3, "is_polar": false, "nearest_neighbours_Å": {"Ta–Nb": 2.78, "Ti–Nb": 2.8, "Ta–Ta": 2.83}, "neighbours": {"Ti1": "5 Nb (2 at 2.80 to 2.83 and 3 at 3.22 to 3.24 Å), 4 Ta (1 at 2.83, 2 at 2.85 and 1 at 3.26 Å) and 5 Ti (2 at 2.87, 1 at 2.96 and 2 at 3.38 Å)", "Ti2": "4 Nb (3 at 2.80 and 1 at 2.86 Å), 5 Ti (2 at 2.87, 1 at 2.95 and 2 at 3.38 Å) and 5 Ta at 2.90 to 3.31 Å", "Ta1": "8 Ta (4 at 2.84 and 4 at 3.31 Å), 4 Nb (2 at 2.86 and 2 at 2.87 Å) and 2 Ti at 3.26 Å", "Ta2": "6 Nb (5 at 2.78 to 2.89 and 1 at 3.33 Å), 4 Ta (1 at 2.83, 1 at 2.87 and 2 at 3.31 Å) and 4 Ti (1 at 2.83, 1 at 3.19 and 2 at 3.25 Å)", "Ta3": "5 Ta (4 at 2.83 to 2.87 and 1 at 3.23 Å), 5 Nb (1 at 2.83, 2 at 3.29 and 2 at 3.31 Å) and 4 Ti (2 at 2.85, 1 at 2.90 and 1 at 3.31 Å)", "Nb1": "6 Ta (4 at 2.78 to 2.86 and 2 at 3.29 Å), 5 Ti (4 at 2.80 to 2.86 and 1 at 3.22 Å) and 3 Nb at 3.34 Å", "Nb2": "4 Ti (2 at 2.80 and 2 at 3.24 Å), 7 Ta (4 at 2.83 to 2.89 and 3 at 3.31 to 3.33 Å) and 3 Nb (2 at 2.85 and 1 at 3.34 Å)"}, "lowest_mixture_of_other_formulas": [{"formula": "Ta2Nb3", "space_group": "C2/m", "share_of_atoms": 0.513, "formation_energy_eV_per_atom": -0.005, "structure_is_by_analogy": true}, {"formula": "Ti", "share_of_atoms": 0.308}, {"formula": "Ta", "space_group": "P-42_1m", "share_of_atoms": 0.179, "formation_energy_eV_per_atom": -0.01, "lies_below_the_elements_reference": true, "structure_is_from": "the Materials Project"}], "energy_above_that_mixture_meV_per_atom": 50}, "structure": {"cell": {"a": 13.551, "b": 4.665, "c": 8.499, "beta": 120.6}, "sites": [["Ti", "4i", 0.0815, 0, 0.6999], ["Ti", "4i", 0.3802, 0, 0.4585], ["Ta", "2a", 0, 0, 0], ["Ta", "4i", 0.3076, 0, 0.7615], ["Ta", "4i", 0.4612, 0, 0.1507], ["Nb", "4i", 0.1499, 0, 0.3885], ["Nb", "4i", 0.2327, 0, 0.079]], "relaxed_in": "r²SCAN", "before_relaxation": {"source": "a calculated one from the Alexandria database", "space_group": "C2/m", "cell": {"a": 13.554, "b": 4.673, "c": 8.553, "beta": 120.73}, "sites": [["Ti", "4i", 0.0808, 0, 0.6994], ["Ti", "4i", 0.3789, 0, 0.4558], ["Ta", "2a", 0, 0, 0], ["Ta", "4i", 0.3068, 0, 0.7611], ["Ta", "4i", 0.4616, 0, 0.1525], ["Nb", "4i", 0.1498, 0, 0.3881], ["Nb", "4i", 0.2325, 0, 0.0787]]}}, "notes_on_the_results": {"notes": ["The magnetic order is undecided, since the lowest states are too close to rank with confidence.", "Its bands and formation energy have no values with spin–orbit coupling, since the further runs for that didn't find the crystal's magnetic state again. Those runs have no gap, with the coupling or without it."]}, "run_times": {"relaxation_and_ground_state": ["The learned potential PET-MAD, first guess at the structure, which DFT may not use (13 atoms): 13 s on 4 vCPUs (AMD EPYC).", "r²SCAN single point, 2 runs (13 atoms): 19 s (144 k-points, light settings) and 20 s (45 k-points, spin-polarised) on 4 vCPUs (AMD EPYC).", "r²SCAN single point, 27 runs (spin-polarised): from 14 s (13 atoms, 144 k-points, light settings) to 3.5 min (26 atoms, 96 k-points, light settings) on 16 vCPUs (AMD EPYC), summing to 32 min.", "r²SCAN relaxation, 3 runs (spin-polarised): from 73 s (13 atoms, 192 k-points, 9 steps) to 4.3 min (26 atoms, 288 k-points, 6 steps) on 16 vCPUs (AMD EPYC), summing to 7.7 min.", "r²SCAN single point, 4 runs (spin-polarised, light settings): from 1.9 min (26 atoms, 72 k-points) to 3.2 min (26 atoms, 96 k-points) on 16 vCPUs (AMD EPYC), summing to 10 min.", "r²SCAN single point with band energies (26 atoms, 288 k-points, bands at 168 k-points, spin-polarised): 3.6 min on 16 vCPUs (AMD EPYC).", "r²SCAN single point with density of states (26 atoms, 54 k-points, 432-point k-mesh for the density of states, spin-polarised): 83 s on 16 vCPUs (AMD EPYC).", "r²SCAN+SOC single point with density of states (26 atoms, 54 k-points, 432-point k-mesh for the density of states): 4.8 min on 16 vCPUs (AMD EPYC).", "Together these used 16 vCPU-hours."]}}